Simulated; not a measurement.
{"material": "amorphous SiO₂/largely crystalline HfO₂ with an oxide layer of 75% Ca and 25% Sr", "family": "dipole layers between amorphous silica and largely crystalline hafnia", "design": {"dopant": "Sr", "codopant": "Ca", "share": 75}, "added_cations_1e14_per_cm2": {"Ca": 5.44, "Sr": 1.81}, "method": "Learned potentials made this structure. NEP89 quenched the two films, and PET-MAD relaxed them, and then, with every mass set to 25 u, melted the middle of the stack at 5000 K, held it at 3200 K for 4.5 ps, cooled it to 1400 K in 9 ps and then to 100 K, and relaxed it. r²SCAN at 500 eV (PAW, Γ point, dipole correction) then relaxed it for up to 12 steps, towards 0.12 eV/Å. Atoms tagged 0 stayed where the potentials put them, and those tagged 2 moved as one body. The undoped stacks' and crystalline oxides' values were calculated beforehand in the DFT code, with the same PAW files. A threshold shift is the vacuum step of a blank, which is the same stack with a layer of HfO₂, less this stack's.", "check_against_measurements": "This method missed its check: for six elements, differences between mean shifts were 0.32 V off, where 0.25 was allowed and predicting no change gives 0.44. That supports a large change's direction, and not its size. The other quantities are unchecked. No measured shift was compared for Ca. Measured with Sr alone, in other stacks: the most negative of five caps of unknown dose (Kirsch et al., Applied Physics Letters, 2008), whose shifts were 0.25 to 0.6 V in size (Sivasubramani et al., VLSI Symposium 2007).", "limits": "There is no silicon channel, gate metal or fixed charge, and the layer was put at the interface by hand. The potentials have no explicit long-range electrostatics. PET-MAD's energies favour large dipoles more than r²SCAN's do, so it probably exaggerates differences between layers. The slab's free faces can set its gap. The melt's height is fixed by an assumed volume for each oxide, which the added thickness mostly repeats.", "note": "This is one small glass. Its step scatters from glass to glass by 0.6 to 1.2 V, depending on the layer, so only the mean of many is a prediction. A state's shares are as the DFT code divides it among the atoms, and another division would give other shares.", "zero_of_the_shifts": "The blank only adds HfO₂ to HfO₂, which should shift nothing, yet its vacuum step lies 0.26 ± 0.05 V from that of the stack with no layer, for an unknown cause. So the zero of these shifts is unsure by about that much, and those from the blank were mostly more negative than the measured ones.", "threshold_shift_of_all_cells_V": {"mean": -0.994, "standard_error": 0.088, "cells": 128, "mean_from_the_stack_with_no_layer": -0.729}, "r2SCAN": {"vacuum_step_hafnia_less_silica_eV": -1.347, "slab_gap_eV": 4.09, "highest_filled_state_shares": {"Si": 0.01, "O": 0.95, "Hf": 0.04, "Ca": 0.01, "Sr": 0.0}, "lowest_empty_state_shares": {"Si": 0.0, "O": 0.43, "Hf": 0.55, "Ca": 0.01, "Sr": 0.0}, "threshold_shift_V": -0.196, "largest_force_left_eV_per_angstrom": 0.061, "dopants": {"Ca": {"effective_coordination_number": 5.13, "oxygen_bond_angstrom": 2.345, "share_of_its_oxygens_on_Si": 0.52, "share_of_its_oxygens_on_Hf": 0.64}, "Sr": {"effective_coordination_number": 5.39, "oxygen_bond_angstrom": 2.539, "share_of_its_oxygens_on_Si": 0.82, "share_of_its_oxygens_on_Hf": 0.27}}, "Si_O_Si_bridges": 41, "oxygens_on_one_Si": 14, "O_O_bonds": 0}, "structure_from_the_learned_potentials": {"cell_angstrom": [10.5, 10.5, 29.0], "elements": "Si O Si Si Si O O O O Si O O Si O O O O O Si O O Si O O Si Si O Si O Si O O O O Si O O Si O Si O O O Si Si O Si Si Si O Si O O O Si O O O O O O O O Si O O O O O Si O O Hf O Hf O O O O O O Hf O O O Hf Hf O Hf O O Hf Hf Hf O O Hf O Hf O O Hf Hf Hf O Hf O O O Hf O O Hf Hf Hf O O O O O O Hf O O Hf O O O O O O O O O O Hf O O Hf Hf O O O O Ca Ca O Ca Ca O O O Ca O Ca Sr Sr O O O", "tags": "0000100111000100000111001101100111011011100001101100001110011011110010002212121222122121222221112111211221222211221221211221112222211111121111111111111111111111", "positions_angstrom": [[8.664, 9.329, 6.403], [10.185, 8.838, 6.342], [7.684, 6.596, 6.256], [7.259, 2.282, 8.682], [8.118, 8.919, 11.239], [2.057, 10.131, 6.324], [5.978, 1.662, 7.888], [2.915, 5.233, 12.146], [4.227, 7.45, 12.095], [2.748, 2.34, 9.317], [9.453, 3.037, 5.409], [3.985, 9.291, 7.799], [4.941, 5.082, 6.429], [9.976, 2.111, 11.163], [10.035, 4.465, 7.658], [1.264, 8.725, 8.388], [8.048, 9.364, 7.923], [1.68, 3.224, 8.455], [7.469, 8.053, 8.722], [6.293, 9.592, 13.951], [3.386, 7.296, 9.274], [8.104, 3.514, 16.368], [6.226, 5.941, 5.913], [8.746, 0.332, 5.792], [5.218, 4.374, 9.378], [4.415, 5.84, 12.037], [8.416, 2.32, 7.566], [8.642, 1.195, 11.279], [4.111, 3.182, 9.56], [5.539, 1.998, 6.342], [4.389, 0.881, 6.072], [1.259, 5.719, 14.35], [1.779, 8.137, 10.985], [7.719, 1.43, 9.947], [3.386, 0.126, 7.113], [2.084, 2.022, 10.762], [0.832, 5.881, 9.824], [2.026, 5.938, 6.276], [9.247, 10.143, 11.209], [7.781, 8.962, 14.14], [6.704, 3.716, 9.242], [6.88, 1.986, 5.419], [7.811, 8.13, 5.654], [4.512, 8.522, 9.1], [0.859, 4.606, 8.572], [4.736, 2.043, 15.596], [0.908, 2.24, 11.917], [1.22, 8.806, 6.766], [1.951, 4.658, 13.312], [5.148, 5.319, 10.692], [9.922, 4.499, 6.029], [8.8, 5.603, 5.634], [1.813, 5.718, 7.877], [5.887, 7.891, 8.582], [3.247, 8.664, 11.595], [0.896, 3.757, 12.515], [8.792, 10.094, 14.689], [4.932, 5.23, 8.033], [3.539, 5.602, 5.811], [6.687, 9.455, 10.919], [1.151, 1.245, 13.138], [0.9, 5.006, 5.513], [8.42, 8.29, 12.738], [1.727, 7.37, 9.461], [8.358, 7.814, 10.077], [7.03, 3.674, 15.133], [4.967, 3.49, 6.118], [1.839, 7.519, 6.023], [4.157, 9.43, 10.426], [8.409, 1.913, 5.995], [7.998, 6.759, 7.87], [3.024, 1.074, 8.357], [6.194, 5.196, 22.065], [7.306, 3.446, 21.775], [2.212, 0.092, 19.258], [10.027, 10.444, 21.577], [8.767, 5.494, 19.689], [7.636, 1.697, 23.589], [2.875, 3.893, 14.452], [4.827, 1.693, 23.541], [10.026, 3.439, 21.573], [3.53, 10.443, 23.164], [2.733, 8.438, 19.0], [2.058, 10.442, 21.772], [7.307, 10.448, 21.775], [10.278, 5.271, 18.306], [0.942, 1.693, 22.054], [6.344, 5.047, 19.926], [0.944, 8.693, 22.056], [2.385, 8.694, 23.586], [2.385, 1.696, 23.58], [8.782, 3.443, 23.162], [0.944, 5.192, 22.055], [5.305, 4.653, 18.107], [7.182, 3.804, 17.75], [7.963, 9.156, 18.892], [6.195, 8.697, 22.063], [4.329, 2.969, 18.475], [7.589, 7.136, 19.119], [5.755, 6.818, 18.105], [4.778, 10.446, 21.581], [4.236, 7.271, 19.526], [8.001, 3.562, 19.709], [8.781, 10.446, 23.164], [7.638, 5.194, 23.591], [2.438, 5.381, 16.089], [10.079, 1.694, 23.533], [4.828, 5.195, 23.539], [2.056, 6.943, 21.773], [6.191, 1.696, 22.064], [4.87, 2.306, 13.07], [0.759, 9.951, 18.003], [3.53, 6.942, 23.165], [3.528, 3.443, 23.164], [1.888, 8.561, 16.793], [10.025, 6.942, 21.573], [4.828, 8.693, 23.536], [3.638, 5.404, 19.095], [2.385, 5.193, 23.585], [9.66, 3.265, 18.718], [4.242, 0.148, 19.07], [8.784, 6.944, 23.164], [7.638, 8.7, 23.59], [6.888, 1.755, 19.921], [2.417, 3.482, 19.215], [1.093, 4.981, 19.862], [4.777, 6.944, 21.58], [10.08, 5.191, 23.53], [4.777, 3.444, 21.581], [2.057, 3.445, 21.768], [10.08, 8.689, 23.532], [1.576, 4.012, 17.446], [8.967, 6.987, 17.703], [5.866, 8.501, 19.997], [1.402, 1.797, 20.02], [6.386, 10.419, 19.21], [9.348, 4.571, 16.398], [7.306, 6.947, 21.78], [5.078, 3.685, 14.438], [4.267, 1.063, 17.204], [3.189, 10.098, 16.233], [3.219, 7.218, 16.059], [4.501, 4.885, 16.245], [8.653, 2.0, 16.328], [3.207, 1.004, 14.087], [7.171, 1.205, 14.761], [7.698, 1.398, 12.533], [5.622, 0.537, 11.854], [9.745, 6.561, 15.385], [0.462, 8.597, 15.486], [3.022, 9.665, 12.801], [2.369, 1.576, 17.862], [0.2, 1.973, 17.248], [1.024, 6.504, 17.141], [9.098, 9.266, 16.908], [0.372, 9.491, 13.17], [5.315, 7.505, 15.03], [6.187, 0.295, 17.313], [5.224, 5.478, 13.389], [7.773, 7.753, 15.223]]}, "structure_after_r2SCAN": {"cell_angstrom": [10.5, 10.5, 29.0], "elements": "Si O Si Si Si O O O O Si O O Si O O O O O Si O O Si O O Si Si O Si O Si O O O O Si O O Si O Si O O O Si Si O Si Si Si O Si O O O Si O O O O O O O O Si O O O O O Si O O Hf O Hf O O O O O O Hf O O O Hf Hf O Hf O O Hf Hf Hf O O Hf O Hf O O Hf Hf Hf O Hf O O O Hf O O Hf Hf Hf O O O O O O Hf O O Hf O O O O O O O O O O Hf O O Hf Hf O O O O Ca Ca O Ca Ca O O O Ca O Ca Sr Sr O O O", "tags": "0000100111000100000111001101100111011011100001101100001110011011110010002212121222122121222221112111211221222211221221211221112222211111121111111111111111111111", "positions_angstrom": [[8.664, 9.329, 6.403], [10.185, 8.838, 6.342], [7.684, 6.596, 6.256], [7.259, 2.282, 8.682], [8.204, 8.829, 11.137], [2.057, 10.131, 6.324], [5.978, 1.662, 7.888], [2.914, 5.126, 12.036], [4.187, 7.374, 12.106], [2.756, 2.341, 9.305], [9.453, 3.037, 5.409], [3.985, 9.291, 7.799], [4.941, 5.082, 6.429], [9.949, 2.06, 11.004], [10.035, 4.465, 7.658], [1.264, 8.725, 8.388], [8.048, 9.364, 7.923], [1.68, 3.224, 8.455], [7.469, 8.053, 8.722], [6.319, 9.402, 13.775], [3.382, 7.291, 9.254], [8.114, 3.278, 16.183], [6.226, 5.941, 5.913], [8.746, 0.332, 5.792], [5.229, 4.365, 9.362], [4.401, 5.768, 11.996], [8.416, 2.32, 7.566], [8.654, 1.108, 11.203], [4.114, 3.183, 9.551], [5.539, 1.998, 6.342], [4.389, 0.881, 6.072], [1.287, 5.537, 14.25], [1.766, 8.094, 10.96], [7.667, 1.376, 9.926], [3.386, 0.126, 7.113], [2.092, 1.955, 10.729], [0.82, 5.867, 9.81], [2.026, 5.938, 6.276], [9.298, 10.076, 11.111], [7.79, 8.756, 14.016], [6.719, 3.714, 9.239], [6.88, 1.986, 5.419], [7.811, 8.13, 5.654], [4.512, 8.522, 9.1], [0.859, 4.606, 8.572], [4.759, 1.806, 15.404], [0.852, 2.158, 11.806], [1.22, 8.806, 6.766], [1.953, 4.505, 13.18], [5.182, 5.325, 10.659], [9.922, 4.499, 6.029], [8.8, 5.603, 5.634], [1.813, 5.718, 7.877], [5.887, 7.891, 8.582], [3.227, 8.595, 11.587], [0.848, 3.68, 12.374], [8.784, 9.862, 14.634], [4.932, 5.23, 8.033], [3.539, 5.602, 5.811], [6.776, 9.35, 10.738], [1.032, 1.155, 13.027], [0.9, 5.006, 5.513], [8.481, 8.17, 12.615], [1.722, 7.347, 9.431], [8.468, 7.731, 9.996], [7.044, 3.439, 14.946], [4.967, 3.49, 6.118], [1.839, 7.519, 6.023], [4.173, 9.385, 10.458], [8.409, 1.913, 5.995], [7.998, 6.759, 7.87], [3.024, 1.074, 8.357], [6.048, 4.892, 21.826], [7.16, 3.142, 21.535], [2.221, -0.191, 19.057], [9.881, 10.14, 21.338], [8.704, 5.175, 19.49], [7.491, 1.393, 23.349], [2.858, 3.649, 14.261], [4.682, 1.389, 23.301], [9.88, 3.135, 21.333], [3.384, 10.139, 22.924], [2.703, 8.165, 18.812], [1.912, 10.138, 21.532], [7.162, 10.144, 21.536], [10.229, 4.992, 18.109], [0.796, 1.389, 21.814], [6.271, 4.763, 19.712], [0.798, 8.389, 21.817], [2.24, 8.39, 23.347], [2.239, 1.392, 23.34], [8.636, 3.139, 22.922], [0.798, 4.888, 21.816], [5.275, 4.332, 17.897], [7.169, 3.54, 17.55], [7.928, 8.834, 18.732], [6.049, 8.393, 21.824], [4.296, 2.662, 18.276], [7.531, 6.813, 18.934], [5.724, 6.507, 17.873], [4.632, 10.142, 21.341], [4.188, 6.962, 19.268], [7.978, 3.254, 19.517], [8.635, 10.142, 22.924], [7.493, 4.89, 23.351], [2.422, 5.106, 15.974], [9.934, 1.39, 23.294], [4.682, 4.891, 23.3], [1.91, 6.639, 21.533], [6.046, 1.392, 21.825], [4.838, 2.179, 12.867], [0.736, 9.662, 17.833], [3.385, 6.638, 22.925], [3.382, 3.139, 22.924], [1.859, 8.281, 16.629], [9.879, 6.638, 21.334], [4.682, 8.389, 23.297], [3.57, 5.1, 18.832], [2.239, 4.889, 23.346], [9.62, 2.972, 18.509], [4.255, -0.149, 18.834], [8.638, 6.64, 22.925], [7.492, 8.396, 23.351], [6.834, 1.456, 19.683], [2.384, 3.197, 19.021], [1.04, 4.693, 19.658], [4.631, 6.64, 21.341], [9.934, 4.888, 23.29], [4.631, 3.14, 21.342], [1.911, 3.141, 21.529], [9.934, 8.385, 23.293], [1.526, 3.707, 17.259], [8.923, 6.696, 17.535], [5.784, 8.201, 19.76], [1.348, 1.5, 19.787], [6.369, 10.114, 18.981], [9.337, 4.344, 16.202], [7.16, 6.643, 21.541], [5.108, 3.497, 14.272], [4.264, 0.77, 16.979], [3.189, 9.795, 16.049], [3.234, 6.926, 16.02], [4.472, 4.577, 16.062], [8.67, 1.775, 16.151], [3.12, 0.994, 13.904], [7.151, 0.955, 14.704], [7.747, 1.238, 12.493], [5.696, 0.402, 11.773], [9.721, 6.306, 15.175], [0.442, 8.306, 15.317], [2.963, 9.571, 12.8], [2.368, 1.266, 17.647], [0.18, 1.642, 17.105], [0.989, 6.239, 16.986], [9.088, 8.943, 16.778], [0.368, 9.353, 13.088], [5.262, 7.417, 14.939], [6.204, -0.014, 17.075], [5.195, 5.359, 13.339], [7.742, 7.512, 15.051]]}, "run_times": ["melt and quench of 2 cells with the learned potential PET-MAD, 64 runs (160 atoms): 1,913 to 5,039 s each on 4 vCPUs (AMD EPYC, Intel Xeon).", "r²SCAN relaxation, 128 runs (160 atoms): 140 to 830 s each on 16 vCPUs (AMD EPYC, Intel Xeon).", "HSE06 single point, 4 runs (160 atoms): 437 to 638 s each on 16 vCPUs (AMD EPYC)."]}